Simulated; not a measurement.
{"formula": "Li3Al2VO6", "space_group": "C2/m", "property": "refractive index and optical absorption", "method": {"name": "r²SCAN+U by independent particles, moved to HSE06's gap, without excitons, local fields, phonons or spin–orbit coupling", "program": "dft", "known_error": "We have no test on magnets, and in our tests on 54 other crystals with direct gaps over 1.2 eV, it missed the refractive index measured below the gap by 3% on average."}, "notes": ["In a magnet one shift for all transitions is crude, and those within an ion's own shell, which colour many such crystals, are missing.", "The onsets share the error of HSE06's gap. In our tests on seven magnetic oxides of Ti or V, HSE06's gap was 0.9 to 2.2 eV wider than the measured one.", "The remaining notes are on the crystal's structure and ground state.", "In our tests on oxides, the gap in r²SCAN with a U missed measured ones by 0.5 eV on average, and was about as often too wide as too narrow.", "r²SCAN+U can choose the wrong magnetic order, or give one to a crystal that really has none."], "structure": {"cell": {"a": 4.95, "b": 8.571, "c": 5.022, "beta": 109.15}, "sites": [["Li", "2a", 0, 0, 0], ["Li", "4g", 0, 0.3294, 0], ["Al", "4h", 0, 0.1664, 0.5], ["V", "2d", 0, 0.5, 0.5], ["O", "4i", 0.2245, 0, 0.72], ["O", "8j", 0.2467, 0.3261, 0.7181]], "relaxed_in": "r²SCAN+U (U = 1 eV on V)", "starting_structure": "a calculated one from the Materials Project"}, "values": {"refractive_index_at_long_wavelengths": 1.78, "electronic_permittivity": 3.18, "refractive_index_at_589_nm": 1.8, "refractive_index_at_589_nm_by_polarisation": {"perpendicular to the ab plane": 1.75, "along a": 1.83, "along b": 1.83}, "birefringence_at_long_wavelengths": 0.08, "birefringence_at_589_nm": 0.086, "abbe_number": 53, "onset_of_direct_absorption_at_1_per_μm_eV": 3.43, "onset_above_band_gap_eV": 0.24, "onset_of_direct_absorption_at_10_per_μm_eV": 5.76, "direct_absorption_at_589_nm_per_μm": 0, "efficiency_of_an_ideal_solar_cell_0.5_μm_thick_by_direct_absorption_percent": 0.5}, "ground_state": {"method": "r²SCAN+U", "program": "dft", "energy_above_hull_meV_per_atom": 21, "magnetic_order": "antiferromagnetic"}, "notes_on_the_results": {"notes": ["Every transition is moved up by 1.55 eV, which makes the least direct gap 3.19 eV, as in HSE06. That is also its band gap.", "The transition across r²SCAN+U's least direct gap is forbidden or nearly so: its Kane energy 2|p|²/m is under 0.01 eV. No transition at that point up to 3.0 eV higher has a mean Kane energy of 1 eV.", "Some polarisation reaches 1 per μm at 3.41 eV, and each has done so by 4.55 eV. But they don't all reach it at once until 5.45 eV.", "Up to 10 eV, the mean ε₂, smoothed by 0.1 eV, has peaks of 0.75 at 6.2 eV, 0.75 at 6.9 eV, 2.8 at 8.5 eV and 4.5 at 9.4 eV.", "Sunlight (AM1.5G) offers 1.1 mA/cm² above the band gap of 3.19 eV, of which a film 500 nm thick on a mirror, with no reflection at its front, absorbs 0.2. With only the radiative loss of a perfect absorber with that gap, a film's efficiency would be 0.5%."]}, "run_times": {"this_property": ["HSE06 single point with band energies (24 atoms, 45 k-points, bands at 6 k-points, spin-polarised): 24 s on 16 vCPUs (AMD EPYC).", "r²SCAN+U single point with independent-particle optics (24 atoms, 256 k-points, 128 bands, k·p interpolation between the k-points, spin-polarised): 57 s on 16 vCPUs (Intel Xeon).", "r²SCAN+U single point with independent-particle optics (24 atoms, 256 k-points, 1 k-point for the optics, 41 empty bands, spin-polarised): 43 s on 16 vCPUs (Intel Xeon).", "Together these used 33 vCPU-minutes."]}}